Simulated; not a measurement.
{"formula": "Fe2Al9", "space_group": "P2_1/c", "property": "dilute substitutional solute", "of": {"solute": "P"}, "method": {"name": "r²SCAN supercell, relaxed in a fixed cell and corrected for its strain", "program": "dft", "known_error": "In pure non-magnetic metals, plain r²SCAN missed 22 measured heats of solution by 0.13 eV on average and up to 0.5, 32 changes of volume by 0.6 Å³ and up to 3.8, with transition metals' the worst, and 18 bindings with a vacancy by 0.07 eV and up to 0.2, and all three heats at saturation were 0.3 to 0.7 eV too high; no compound was checked; no magnet was checked in this functional."}, "notes": ["An element's sites are numbered in the order in which the structure lists them.", "The remaining notes are on the crystal's structure and ground state.", "r²SCAN puts the magnetic metals Cr, Fe and Co too low in energy beside many of their compounds, so one that has been made can seem unstable, most of all where that element is among its competing phases."], "caution": "The crystal's structure or ground state is in some doubt; see the notes after the results.", "structure": {"cell": {"a": 6.089, "b": 6.326, "c": 8.601, "beta": 95.09}, "sites": [["Fe", "4e", 0.263, 0.1173, 0.834], ["Al", "2a", 0, 0, 0], ["Al", "4e", 0.0755, 0.6928, 0.2247], ["Al", "4e", 0.2213, 0.1195, 0.5454], ["Al", "4e", 0.3906, 0.6875, 0.4942], ["Al", "4e", 0.4179, 0.0472, 0.2703]], "relaxed_in": "r²SCAN", "starting_structure": "a calculated one from the Materials Project"}, "values": {"heat_of_solution_from_its_element_eV": null, "heat_of_solution_at_saturation_eV": null, "change_of_volume_Å3_per_solute_atom": null}, "ground_state": {"method": "r²SCAN", "program": "dft", "energy_above_hull_meV_per_atom": 35, "magnetic_order": "ferromagnetic", "kind_of_order_is_decided_in_this_method": false}, "notes_on_the_results": {"notes": ["One atom of P took the place of one of Al or Fe in a ferromagnetic supercell of 88 atoms that repeats every 11.9 Å, and the atoms were relaxed in the fixed cell. Each of six unlike sites was calculated.", "With the P on Al4 or Al2 or Fe, a check fails. It changes the moments of atoms over 5.0 Å away by up to 0.5 μB, so the supercell has left the crystal's magnetic state. With the P on Al5, a check fails. It changes the moments of atoms over 5.0 Å away by up to 0.4 μB, so the supercell has left the crystal's magnetic state. So the numbers below are only as calculated, and none counts as a value.", "Its heat of solution on Al4 is −0.40 eV, counted from black P (space group Cmce; measured enthalpies usually start from red P or else from white P, which lies higher), so dissolving it gives off heat. By these energies the host lies above a mixture of other phases, and so can't grow in equilibrium. The conditions that those would set stand in for its growth, with a chemical potential, counted from the element at 0 K, of 0.00 eV for Al. The heat would be −0.23 eV on Al5, −0.14 eV on Al1, −0.11 eV on Al2, 0.12 eV on Al3 and 0.15 eV on Fe. At saturation the heat on Al4 is 1.10 eV, with chemical potentials, counted from the elements at 0 K, of −1.49 eV for P and 0.00 eV for Al, in equilibrium with elemental Al and solid AlP from the Materials Project. The higher the heat at saturation, the less dissolves. The host lies 35 meV per atom above its competing phases of other formulas, and is taken as level with them for the chemical potentials, which is a convention: setting them by the host and some of those phases could move a heat by many times that much.", "With the P on Al4, relaxing moves the nearest atoms: 2 Fe by 0.08 Å inwards on average; 7 Al by between 0.13 Å inwards and 0.09 Å outwards. The P ends 0.34 Å off the site, and as nearest neighbours has 2 Fe at 2.30 Å and 8 Al at 2.54 to 3.16 Å. By the cell's stress and the host's bulk modulus, each atom of P would shrink the crystal by 3.5 Å³, or 24% of a mean atom's volume. The P has next to no moment. It changes the crystal's net moment by −2.66 μB.", "On Al1 the P would change the volume by −6.1 Å³, and has 2 Fe at 2.18 to 2.23 Å and 9 Al at 2.45 to 3.12 Å. On Al3 it would change the volume by −5.5 Å³, and has 2 Fe at 2.35 to 2.40 Å and 7 Al at 2.58 to 3.00 Å.", "No site between the atoms was calculated. Each cell was relaxed again after the P had been pushed 0.3 Å off its place, so that no symmetry could hold it. That lowered the cell's energy by 0.07 eV for the lone P on Al1, and the results above are for that form. A lower form may still have been missed. Zero-point motion and the entropy of vibrations are left out.", "The remaining notes are on the crystal's structure and ground state.", "The magnetic order is undecided, since the lowest states are too close to rank with confidence. DFT often gives a metal weak moments that the real one lacks, so this one's may not be real."]}, "run_times": {"this_property": ["Choice of a supercell: 2 s on 16 vCPUs (AMD EPYC).", "r²SCAN single point (22 atoms, 500 k-points, spin-polarised): 47 s on 16 vCPUs (AMD EPYC).", "r²SCAN single point, 10 runs (spin-polarised): from 61 s (22 atoms, 500 k-points) to 18 min (88 atoms, 5×5×5 k-mesh) on 16 vCPUs (AMD EPYC), summing to 1.9 h.", "r²SCAN relaxation in a fixed cell, 19 runs (88 atoms, 16 k-points, spin-polarised): from 1.8 min (5 steps) to 4.8 min (7 steps) on 16 vCPUs (AMD EPYC), summing to 63 min.", "Together these used 48 vCPU-hours.", "Its runs, timed or not, include those on the perfect crystal, but not any shared ones behind its elements' energies and its competing phases."]}}